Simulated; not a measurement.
{"formula": "CaGeSe2", "space_group": "P2_1/m", "property": "orbital make-up of the electronic states", "method": {"name": "r²SCAN+rVV10, with Löwdin's projections of the states", "program": "our DFT code", "known_error": "In our tests on 61 crystals, our DFT code and VASP agreed within 0.05 eV on a centre and 1 point on a share nine times in ten, but another choice of orbitals often changes a share by 10 to 60% of itself, and typically moves a centre by 0.1 eV, or by 0.3 for an early metal's d and 0.7 for a metal's p."}, "notes": ["Our DFT code projects the states on free atoms' orbitals, made orthogonal by Löwdin's method, and our own script averages over energy, so counts and shares are approximate.", "A shell's centre is the mean energy of the middle 80% of its filled states, over all its element's atoms, and its marks are the means around their 10% and 90% points. Its count includes its share of the bonds, so a formally empty shell has one too.", "Energies are from the valence-band top, and states are counted down to −17 eV. A shell may have gaps between its marks, so its centre is a mean and needn't be a level. Weight in a distant band can pull a mark far out, and the centre too.", "The shares of the highest filled and the lowest empty state are means over any states that are degenerate with them. Those within 0.3 eV can differ, since a flatter band nearby can outweigh that state.", "The rest of the states lies in shells that aren't named, such as most elements' outer s, or in no orbital, as between the atoms. Most metals' empty p shells aren't projected on, so their neighbours' counts and shares take in part of that weight.", "The empty d shell of Ca is projected on for the shares, and not for the counts.", "The d shell of Ca is wide enough to take in part of the neighbours' states, so its weight in the filled states can be too high.", "These states are calculated without spin–orbit coupling, which would split Se 4p."], "caution": "The crystal's structure or ground state is in some doubt; see the notes after the results.", "values": {"filled_shells": {"Ge 4s": {"electrons_per_atom": 1.9, "centre_eV": -6.95, "lower_mark_eV": -10.4, "upper_mark_eV": -1.0}, "Ge 4p": {"electrons_per_atom": 1.9, "centre_eV": null, "lower_mark_eV": null, "upper_mark_eV": -1.5}, "Se 4p": {"electrons_per_atom": 4.9, "centre_eV": -2.75, "lower_mark_eV": -5.1, "upper_mark_eV": -1.3}}, "shares_within_0.3_eV_of_the_valence_band_top_percent": {"Se 4p": 60, "Ge 4s": 28, "Ca 3d": 5, "Ge 4p": 4, "the rest": 3}, "shares_within_0.3_eV_of_the_conduction_band_bottom_percent": {"Ge 4p": 79, "Se 4p": 4, "Ge 4s": 1, "Ca 3d": 1, "the rest": 16}, "shares_of_the_highest_filled_state_percent": {"Se 4p": 60, "Ge 4s": 31, "Ca 3d": 5, "the rest": 3}, "shares_of_the_lowest_empty_state_percent": {"Ge 4p": 79, "Se 4p": 2, "the rest": 19}}, "structure": {"cell": {"a": 4.179, "b": 4.041, "c": 12.331, "beta": 108.93}, "sites": [["Ca", "2e", 0.1225, 0.25, 0.3723], ["Ge", "2e", 0.5765, 0.25, 0.8757], ["Se", "2e", -0.1742, 0.25, 0.1209], ["Se", "2e", 0.3766, 0.25, 0.6286]], "relaxed_in": "r²SCAN+rVV10", "starting_structure": "a calculated one from the Open Quantum Materials Database"}, "ground_state": {"method": "r²SCAN+rVV10", "program": "our DFT code", "energy_above_hull_meV_per_atom": 66, "magnetic_order": "none"}, "notes_on_the_results": {"notes": ["Part of Ge 4p lies far down, among the s bands, which pull its lower mark down to −12.0 eV, and can pull its centre too, which comes out at −4.15 eV, so neither is given as a value.", "The remaining notes are on the crystal's structure and ground state.", "The crystal's relaxation moved far from the starting structure.", "The crystal's strongest bonds, judged by their lengths, formed layers before its relaxation, and now form a three-dimensional network.", "Another structure of this formula, one from Alexandria in space group Pm, lies 29 meV per atom below the crystal.", "At its size, the gap in r²SCAN+rVV10 is typically 20 to 40% too narrow, by our tests, and can be under half the real one."]}, "run_times": {"this_property": ["Our DFT code, r²SCAN+rVV10 single point with density of states, 2 runs (8 atoms, 108 k-points, 910-point k-mesh for the density of states): 30 to 44 s each on 16 vCPUs (Intel Xeon).", "Of these, the runs added for the analysis of the shells (methods run: r²SCAN+rVV10) used 8.0 vCPU-minutes.", "Of these, the runs added for the analysis of the band edges (methods run: r²SCAN+rVV10) used 12 vCPU-minutes.", "A calculation may also rest on runs that weren't added for it."]}}